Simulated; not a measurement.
{"formula": "BaMg2(AsO4)2", "space_group": "R-3", "property": "elastic stiffness", "method": {"name": "r²SCAN, from the stresses under strains of about 1% with the atoms relaxed, at 0 K", "program": "dft", "known_error": "In our tests of r²SCAN on semiconductors and insulators without moments, the bulk modulus was typically 6% from the measured one (167 crystals), and the shear modulus 4%, mostly too high (57)."}, "notes": ["The constants are the independent ones, in Voigt's notation, with x along a and y in the plane of a and b.", "The first three moduli are a polycrystal's, as Hill's means of Reuss's and Voigt's bounds, and they give the sound speeds and the Debye temperature. The hydrostatic bulk modulus is a single crystal's, in the limit of zero pressure. The minimum conductivity is Cahill's estimate of what vibrations alone would carry in the same solid fully disordered, at high temperature, and isn't the crystal's.", "An elastically stable crystal can still have unstable vibrations.", "The remaining notes are on the crystal's structure and ground state.", "The gap in r²SCAN is typically 20 to 30% too narrow, by our tests."], "caution": "Some of these results are doubtful; see the notes after them.", "structure": {"cell": {"a": 5.004, "c": 23.409}, "sites": [["Ba", "3a", 0, 0, 0], ["Mg", "6c", 0, 0, 0.1702], ["As", "6c", 0, 0, 0.4262], ["O", "6c", 0, 0, 0.3553], ["O", "18f", 0.0047, 0.3499, 0.2171]], "relaxed_in": "r²SCAN", "starting_structure": "a calculated one, made by putting other elements into a structure from the Materials Project or the Crystallography Open Database and relaxing it with the learned potential PET-OMat"}, "values": {"bulk_modulus_GPa": 65.3, "shear_modulus_GPa": 47.3, "young_modulus_GPa": 114, "poisson_ratio": 0.21, "elastically_stable": true, "elastic_constants_GPa": {"C11": 192, "C12": 61.5, "C13": 35.0, "C33": 56.6, "C44": 45.2, "C14": -6.0, "C15": -5.9}, "density_g_per_cm3": 4.55, "hydrostatic_bulk_modulus_GPa": 52.5, "bulk_modulus_bounds_GPa": [52.5, 78.1], "shear_modulus_bounds_GPa": [43.0, 51.7], "universal_anisotropy_index": 1.5, "bulk_over_shear_modulus": 1.38, "young_moduli_along_x_y_z_GPa": [158, 158, 46.9], "linear_compressibilities_along_x_y_z_per_TPa": [1.82, 1.82, 15.4], "longitudinal_sound_speed_km_per_s": 5.31, "transverse_sound_speed_km_per_s": 3.22, "mean_sound_speed_km_per_s": 3.56, "debye_temperature_K": 451, "minimum_lattice_thermal_conductivity_W_per_m_K": 1.2}, "ground_state": {"method": "r²SCAN", "program": "dft", "energy_above_hull_meV_per_atom": 0, "magnetic_order": "none"}, "notes_on_the_results": {"notes": ["The crystal is so anisotropic that its polycrystal's bulk modulus, and what follows from that, is only a rough guide."]}, "run_times": {"this_property": ["r²SCAN relaxation in a fixed cell for the elastic constants, 5 runs (13 atoms, 108 k-points): from 7 s (1 step) to 20 s (5 steps) on 16 vCPUs (AMD EPYC), summing to 75 s."]}}